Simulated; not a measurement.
{"material": "Ni3In2S2", "space_group": "R-3m (166)", "method": "Plane-wave PAW DFT in our DFT code, on a perfect, fully ordered crystal, which may really be disordered, or stable only at another pressure or temperature. The main method, r²SCAN, relaxed it at 0 K within its space group, and searched its primitive cell for a lower electronic or magnetic state. Its Fermi surface is in r²SCAN, PBEsol, LAK (the meta-GGA of Lebeda, Aschebrock and Kümmel), HSE06 and r²SCAN with spin–orbit coupling, all from that structure and any moments, with no further search. Spin–orbit coupling is left out unless it's named. The interpolated bands were cut into sheets at a row of energies, for a thermal mean at 295 K, and Chambers's formula was summed over the electrons' semiclassical orbits on them, without magnetic breakdown. Except in any section on phonons, the scattering isn't calculated. Every state is assumed to have either the same mean free path λ or the same relaxation time, whose size then cancels from the weak-field Hall coefficient. In r²SCAN, PBEsol and r²SCAN with spin–orbit coupling the sheets are the program's coarser ones, since the run with the usual ones failed. The Hall tensors for assumed scattering in r²SCAN, PBEsol and r²SCAN with spin–orbit coupling, at 295 K, and any bands' parts of them, come instead from further runs, in which our own code summed the weak-field limit of Chambers's formula over the sheets' triangles, with no orbits. Those sheets were cut at the usual accuracy.", "definitions": "The Hall tensor R is that of E = (R B) × J, and is negative for electrons. Its mean is a third of its trace. The Hall density is 1/|eR|, from that mean, and counts the carriers only for a single round pocket. ρλ is the resistivity times an equal path, and its mean is that of the mean conductivity. The Hall mobility is the size of the mean R over the mean resistivity, so in an anisotropic metal it mixes directions. It's left out where the anisotropy is extreme, or puts it above the mobility for every choice of axes. The ballistic conductance is per area of the named plane. x lies along a, y in the plane of a and b, and z at right angles to both.", "tests": "Our tests, as shares of a Hall tensor's largest component (or of 0.5e-10 m³/C, if that is more), for assumed scattering: in the main method, finer meshes and sheets moved about 4,000 metals' tensors at 0 K by a median 0.3%, about one in 100 by over 10%, and the worst by 56%. Our own sum over the triangles stands in for the orbits where the usual sheets failed, where ρλ differs over tenfold between directions, or where the tensors at 0 and 295 K lie very far apart. In PBEsol, VASP with BoltzTraP2 repeated 131 cells of up to 8 atoms within a median 2.5% for equal paths and 5% for equal times, though a tenth were over about 20% off, and the worst 73%. The finer settings moved the mean transverse magnetoresistance at 100 T nm by a median 0.3% of itself and up to 20%, where it's over 0.001%. HSE06's k-mesh is twice as coarse as the others', and neither it nor the phonons' meshes were tested.", "lab_check": "Our Hall coefficients missed their lab check, which was fixed beforehand for equal paths. In 15 nonmagnetic compounds at room temperature, two of them silicides and none an aluminide, the main method's differed from the measured ones by a median 59%, with one sign wrong, and 5 of 14 elements' signs were wrong too. For equal times the compounds' differed by 57%, with no sign wrong. With the phonons' own scattering they differed by 39%, with no sign wrong, in the 14 that gave a value. Most of the measurements are of films or were read off figures, and three doubtful ones were left out. Other studies of three of our worst misses, which we looked for only afterwards, differ from those used by up to tenfold and lie nearer to ours, so these figures may overstate our errors up to twofold.", "series": ["Crystals in R-3m with 3 Ni, 2 S and 1+1 X in the primitive cell: Hall coefficients"], "doubts": ["Some of these results are doubtful; see the notes after them."], "with_the_phonons'_scattering": "Its phonons weren't calculated, so its stability is unchecked too.", "Hall_coefficient_at_295_K_for_assumed_scattering_1e-10_m3_C": {"r²SCAN": {"equal_mean_free_paths": {"field along a": -2.03, "field along c": 2.91, "mean": -0.383}, "equal_relaxation_times": {"field along a": -2.71, "field along c": 1.91, "mean": -1.17}}, "PBEsol": {"equal_mean_free_paths": {"field along a": -1.16, "field along c": 3.97, "mean": 0.55}, "equal_relaxation_times": {"field along a": -3.76, "field along c": 0.649, "mean": -2.29}}, "LAK": {"equal_mean_free_paths": {"field along a": -2.73, "field along c": 2.62, "mean": -0.947}, "equal_relaxation_times": {"field along a": -1.36, "field along c": 3.48, "mean": 0.253}}, "HSE06": {"equal_mean_free_paths": {"field along a": -2.74, "field along c": 3.7, "mean": -0.594}, "equal_relaxation_times": {"field along a": 0.583, "field along c": 5.1, "mean": 2.09}}, "r²SCAN with spin–orbit coupling": {"equal_mean_free_paths": {"field along a": -1.73, "field along c": 3.09, "mean": -0.123}, "equal_relaxation_times": {"field along a": -2.92, "field along c": 1.46, "mean": -1.46}}}, "its_mean_for_equal_paths": {"sign": "The methods disagree on its sign.", "range_across_methods_1e-10_m3_C": 1.5, "as_percent_of_their_mean_size": 290.0, "equal_times_give_the_opposite_sign_in": ["PBEsol", "LAK", "HSE06"]}, "from_that_mean": {"r²SCAN": {"sign": "as of electrons", "Hall_density_1e22_per_cm3": 16.3, "Hall_density_per_atom": 2.62, "Hall_mobility_for_each_nm_of_path_cm2_V_s": 0.192}}, "by_band_in_r²SCAN_for_equal_paths": {"about": "The bands near the Fermi level, upwards in energy, but for those with next to no part. Two that a screw axis sticks together on a face of the zone count as one.", "bands": [{"percent_of_the_conductivity": 57.3, "part_of_the_mean_Hall_coefficient_1e-10_m3_C": 4.8}, {"percent_of_the_conductivity": 34.9, "part_of_the_mean_Hall_coefficient_1e-10_m3_C": -3.68}, {"percent_of_the_conductivity": 7.7, "part_of_the_mean_Hall_coefficient_1e-10_m3_C": -1.5}]}, "magnetoresistance": {"about": "The rise of the resistivity in a field, in % and to no finer than 0.001, for equal paths. It depends only on the field times the path. A mean is over fields and currents along x, y and z. These values have no lab check.", "transverse_mean": {"r²SCAN": {"100 T nm": 2.8, "1000 T nm": 60.0}, "PBEsol": {"100 T nm": 3.3, "1000 T nm": 67.0}, "LAK": {"100 T nm": 2.4, "1000 T nm": 53.0}, "HSE06": {"100 T nm": 2.3, "1000 T nm": 57.0}, "r²SCAN with spin–orbit coupling": {"100 T nm": 2.5, "1000 T nm": 58.0}}, "longitudinal_mean": {"r²SCAN": {"100 T nm": 2.5, "1000 T nm": 41.0}, "PBEsol": {"100 T nm": 2.9, "1000 T nm": 47.0}, "LAK": {"100 T nm": 2.1, "1000 T nm": 36.0}, "HSE06": {"100 T nm": 1.9, "1000 T nm": 38.0}, "r²SCAN with spin–orbit coupling": {"100 T nm": 2.0, "1000 T nm": 38.0}}, "in_r²SCAN_at_100_T_nm": {"field along x": {"current along x": 1.6, "current along y": 1.9, "current along z": 2.3}, "field along y": {"current along x": 1.9, "current along y": 1.5, "current along z": 2.3}, "field along z": {"current along x": 4.4, "current along y": 4.4, "current along z": 4.3}}}, "Fermi_surface": {"r²SCAN": {"rho_lambda_1e-16_ohm_m2": {"along a": 16.3, "along c": 36.3, "mean": 20.0}, "mean_speed_1e5_m_s": 4.21, "ballistic_conductance_1e15_S_m2": {"(0001)": 0.278, "(10-10)": 0.425, "(11-20)": 0.432, "(10-11)": 0.419}}, "PBEsol": {"rho_lambda_1e-16_ohm_m2": {"along a": 17.2, "along c": 34.8, "mean": 20.7}, "mean_speed_1e5_m_s": 3.48, "ballistic_conductance_1e15_S_m2": {"(0001)": 0.278, "(10-10)": 0.408, "(11-20)": 0.411, "(10-11)": 0.401}}, "LAK": {"rho_lambda_1e-16_ohm_m2": {"along a": 16.0, "along c": 37.6, "mean": 19.8}, "mean_speed_1e5_m_s": 4.82, "ballistic_conductance_1e15_S_m2": {"(0001)": 0.276, "(10-10)": 0.43, "(11-20)": 0.441, "(10-11)": 0.426}}, "HSE06": {"rho_lambda_1e-16_ohm_m2": {"along a": 18.3, "along c": 40.1, "mean": 22.4}, "mean_speed_1e5_m_s": 7.38, "ballistic_conductance_1e15_S_m2": {"(0001)": 0.25, "(10-10)": 0.374, "(11-20)": 0.389, "(10-11)": 0.37}}, "r²SCAN with spin–orbit coupling": {"rho_lambda_1e-16_ohm_m2": {"along a": 16.9, "along c": 38.1, "mean": 20.7}, "mean_speed_1e5_m_s": 4.08, "ballistic_conductance_1e15_S_m2": {"(0001)": 0.266, "(10-10)": 0.409, "(11-20)": 0.417, "(10-11)": 0.404}}}, "at_0_K": {"Hall_coefficient_1e-10_m3_C": {"r²SCAN": {"equal_mean_free_paths": {"field along a": -1.04, "field along c": 4.81, "mean": 0.907}, "equal_relaxation_times": {"field along a": -2.58, "field along c": 2.96, "mean": -0.738}}}, "largest_change_of_a_component_with_finer_meshes_and_sheets_in_r²SCAN": {"equal_mean_free_paths": {"1e-10_m3_C": 0.004, "percent_of_the_largest_component": 0.1}, "equal_relaxation_times": {"1e-10_m3_C": 0.008, "percent_of_the_largest_component": 0.3}}}, "copper_calculated_likewise": {"Hall_coefficient_at_295_K_1e-10_m3_C": {"with_the_phonons'_scattering": {"r²SCAN": -0.399, "PBEsol": -0.389, "RPBE": -0.477}, "equal_mean_free_paths": {"r²SCAN": -0.357, "PBEsol": -0.358, "LAK": -0.35, "HSE06": -0.375}, "equal_relaxation_times": {"r²SCAN": -0.452, "PBEsol": -0.453, "LAK": -0.444, "HSE06": -0.472}}, "transverse_magnetoresistance_at_100_T_nm_percent": {"r²SCAN": 0.027, "PBEsol": 0.027, "LAK": 0.027, "HSE06": 0.028}}, "structure_in_r²SCAN": {"conventional_cell": {"lengths_A": [5.3753, 5.3753, 13.5044], "angles_deg": [90.0, 90.0, 120.0]}, "primitive_vectors_A": [[2.6876, 1.5517, 4.5015], [-2.6876, 1.5517, 4.5015], [0.0, -3.1034, 4.5015]], "fractional_sites": [["Ni", 0.0, 0.0, 0.5], ["Ni", 0.5, 0.0, 0.0], ["Ni", 0.0, 0.5, 0.0], ["In", 0.0, 0.0, 0.0], ["In", 0.5, 0.5, 0.5], ["S", 0.2768, 0.2768, 0.2768], ["S", 0.7232, 0.7232, 0.7232]]}, "notes_on_the_results": {"doubts": ["In HSE06 the program warned of a possible lower state, with a gap or unpaired spins, though true metals can get that warning too. None was searched for.", "In r²SCAN its bands' parts of the mean Hall coefficient for equal paths nearly cancel, so unequal scattering could change even its sign.", "In r²SCAN its ρλ differs 2.2-fold between directions, so a polycrystal's Hall coefficient can lie far from this mean."]}, "run_times": ["r²SCAN relaxation of the crystal, with a search for lower electronic states, in our DFT code (7 atoms): 67 s on 32 vCPUs (AMD EPYC).", "r²SCAN Fermi sheets at 295 K, with their orbits in a magnetic field, in our DFT code, in which at least one calculation stopped for want of memory: 57 s on 16 vCPUs (AMD EPYC).", "r²SCAN Fermi sheets at 295 K, with their orbits in a magnetic field, in our DFT code (7 atoms): 83 s on 16 vCPUs (AMD EPYC 9755).", "r²SCAN Fermi sheets at 0 K, with their orbits in a magnetic field, in our DFT code, 2 runs (7 atoms): 43 to 70 s each on 16 vCPUs (AMD EPYC 9755, Intel Xeon).", "PBEsol Fermi sheets at 295 K, with their orbits in a magnetic field, in our DFT code, in which at least one calculation stopped for want of memory: 43 s on 16 vCPUs (AMD EPYC).", "PBEsol Fermi sheets at 295 K, with their orbits in a magnetic field, in our DFT code (7 atoms): 36 s on 16 vCPUs (Intel Xeon).", "LAK Fermi sheets at 295 K, with their orbits in a magnetic field, in our DFT code (7 atoms): 296 s on 16 vCPUs (Intel Xeon).", "HSE06 Fermi sheets at 295 K, with their orbits in a magnetic field, in our DFT code (7 atoms): 143 s on 16 vCPUs (AMD EPYC).", "r²SCAN with spin–orbit coupling Fermi sheets at 295 K, with their orbits in a magnetic field, in our DFT code, in which at least one calculation stopped for want of memory: 163 s on 16 vCPUs (Intel Xeon).", "r²SCAN with spin–orbit coupling Fermi sheets at 295 K, with their orbits in a magnetic field, in our DFT code (7 atoms): 113 s on 16 vCPUs (Intel Xeon).", "r²SCAN Fermi sheets at 295 K, for the sum over their triangles, in our DFT code (7 atoms): 213 s on 16 vCPUs (Intel Xeon).", "PBEsol Fermi sheets at 295 K, for the sum over their triangles, in our DFT code (7 atoms): 482 s on 16 vCPUs (Intel Xeon).", "r²SCAN with spin–orbit coupling Fermi sheets at 295 K, for the sum over their triangles, in our DFT code (7 atoms): 620 s on 16 vCPUs (Intel Xeon)."]}